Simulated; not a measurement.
{"formula": "AgAu2Te4", "space_group": "I4_1/a", "property": "optical response and colour of a metal", "method": {"name": "r²SCAN+rVV10", "program": "dft", "known_error": "In our tests on 21 metals, its reflectance near 633 nm missed the measured one by 4 percentage points in the median, but by 19 to 28 in copper, TiN and AuAl₂, and in an earlier test by 38 in VN."}, "notes": ["The spectrum is that of independent particles, without local fields or spin–orbit coupling. The free electrons' damping isn't calculated, but taken as 0.1 eV. The transitions between bands are smeared by 0.1 eV, and their lifetimes, which would smooth peaks and dips, are left out.", "A reflectance is a flat surface's at normal incidence, and the colour is that of its mirror reflection in daylight. They and ε are means over polarisations. The film is free-standing and has that mean ε, and the sunlight is AM1.5G. The sphere is far smaller than the wavelength, and a value for a range is a mean over photon energy.", "r²SCAN+rVV10 puts the filled d bands of Au too high, so any transitions from them begin too low, in a true metal by some tenths of an eV.", "The lowest plasmon is taken as the first energy at which ε₁ rises through zero with an ε₂ under 2, or under 5 if that zero is sharp. The strongest peak of energy loss can lie far higher. Over 8 eV ε₁ often grazes zero, so the plasmon can be many eV wide, and another zero could have counted. Its energy hasn't been tested against measurement."], "values": {"unscreened_plasma_energy_of_free_electrons_eV": 2.07, "least_unscreened_plasma_energy_over_polarisations_eV": 1.13, "polarisation_of_plasmon_and_onset": "across c", "lowest_plasmon_eV": 14.58, "interband_onset_eV": null, "reflectance_percent": {"450 nm": 44, "550 nm": 53, "633 nm": 53, "650 nm": 53}, "permittivity_at_633_nm": {"ε1": 3.0, "ε2": 21}, "interband_ε2": {"0.5 eV": 26, "0.75 eV": 24, "1 eV": 25, "1.25 eV": 25, "1.5 eV": 24, "2 eV": 21, "3 eV": 10, "5 eV": 7.9}, "colour_CIELAB": {"L*": 78, "a*": -4, "b*": 7, "C*": 8}, "sunlight_absorbed_by_an_opaque_piece_percent": 48, "daylight_through_a_10_nm_film_percent": 23, "width_of_hyperbolic_range_eV": 0.0, "absorption_of_a_small_sphere_in_water_um2_per_um3": {"400 to 700 nm": 18, "700 to 1350 nm": 4.9}, "mean_interband_ε2_from_800_to_2500_nm": 24}, "structure": {"origin_choice": 2, "cell": {"a": 7.261, "c": 14.264}, "sites": [["Ag", "4a", 0, 0.25, 0.125], ["Au", "8d", 0, 0, 0.5], ["Te", "16f", 0.164, 0.068, 0.3343]], "relaxed_in": "r²SCAN+rVV10", "starting_structure": "a calculated one from the Alexandria database"}, "ground_state": {"method": "r²SCAN+rVV10", "program": "dft", "energy_above_hull_meV_per_atom": 61, "magnetic_order": "none"}, "notes_on_the_results": {"notes": ["The free electrons' plasma energy is 2.07 eV (2.4 across c and 1.1 along c). The plasmon is given for light polarised across c, where the crystal conducts best. That polarisation's ε₁ first rises through zero at 0.54 eV, but with an ε₂ of 29 that is too damped to count as a plasmon. The lowest zero that is sharp, or has little loss, is the plasmon at 14.58 eV.", "For light polarised across c, the ε₂ of the transitions between bands is already over 1 at 0.3 eV, the lowest energy that is looked at, so no onset is given. A clear window, in which it stays under 1 just above the plasmon, is looked for only where the plasmon lies under 5 eV.", "At 633 nm, by axis, ε is −0.51 + 17i across c and 10 + 30i along c. Depending on the polarisation, it reflects 52% across c and 56% along c, a contrast of 5 points by the unrounded values.", "The absorption of a small sphere of it in water has no strong, clear peak between 0.5 and 5 eV, but rises to 59 μm² per μm³ by 5 eV. The sphere's plasmon needs ε₁ near −3.5 and a small ε₂.", "From 2.74 eV to 5.06 eV, ε₁ is negative for one polarisation and positive for another, and that is the widest of several such stretches. But to count as hyperbolic it has to be larger in size than ε₂ in both, and no such range is 0.05 eV wide. Within that stretch it comes nearest at 4.19 eV, where ε is 3.3 + 8.4i across c and −3.8 + 9.5i along c."]}, "run_times": {"this_property": ["r²SCAN+rVV10 single point with independent-particle optics (14 atoms, 200 k-points, 100-point k-mesh for the optics, 225 bands, k·p interpolation between the k-points): 28 s on 16 vCPUs (AMD EPYC)."]}}